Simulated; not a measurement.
{"molecule": "RuMe", "what": "How methylruthenium ionises, takes up an electron and breaks into ions, in the gas", "formula": "CH3Ru", "ligands": {"Me": "methyl"}, "about": "Each species is calculated as one molecule in vacuum, in its lowest form found. Molecules are chosen to fill series, and some have never been made.", "series": ["The ions of MMe, in the gas", "The ions of RuX, in the gas", "The ions of RuMeₙ, in the gas", "The ions of RuMeFₙ, in the gas", "The ions of RuMeClₙ, in the gas", "The ions of RuMe(CO)ₙ, in the gas", "Ions by the loss of Me from MMe, in the gas", "Ions by the loss of X from RuX, in the gas", "Ions by the loss of Me from RuMeₙ, in the gas", "Ions by the loss of Me from RuMeFₙ, in the gas", "Ions by the loss of Me from RuMeClₙ, in the gas", "Ions by the loss of Me from RuMe(CO)ₙ, in the gas"], "method": {"program": "PySCF 2.15.1, with density fitting. Our own code converges most of its orbitals, by direct minimisation, moves the atoms, and does some of its sums in a faster order.", "structures": "Relaxed in ωB97X-D3(BJ) and def2-TZVP (def2-SVP on C and H past 12 atoms), with core potentials beyond Kr, and with diffuse s and p functions for an anion. Differences of its forces gave the harmonic vibrations. Hirshfeld's charges and spins rest on spherical, spin-restricted Hartree–Fock atoms in their ground configurations, with fractional fillings.", "search": "A neutral's shapes, conformers and spins were searched with the learned potential OrbMol-v2, and then with DFT. Each ion was relaxed in its likely spins, first in def2-SVP, from the neutral's structure, from forms that the potential proposed and, with up to 8 atoms, from stretched and bent ones. It's the lowest form that any start reached, even if its bonds changed. Other isomers weren't searched for, and may lie lower.", "energies": "Differences of single points on those structures, with all electrons and scalar relativity (X2C), in x2c-TZVPPall with diffuse s, p and d functions (on H, x2c-TZVPall with a diffuse s). Each electronic state is the lowest found in ωB97X-D3(BJ), and the other methods start from it. Open shells are unrestricted, and so is a singlet where that was found to lower it. The main method is ωB97M-V, whose VV10 term is added after convergence, and B2GP-PLYP is a double hybrid. Each species has the spin that is lowest in ωB97M-V, unless all three other functionals put another lower. PBE0, and r²SCAN more so, tend to spread a hole or an extra electron too widely, which makes such ions too stable. An anion counts only if it holds its electron, in ωB97M-V and at its own structure, since the energy of one that doesn't depends on the basis.", "CCSD(T)": "On BHandHLYP's determinant of the same state, in x2c-QZVPPall with diffuse s to f functions (on H, x2c-TZVPPall with diffuse s and p). The empty orbitals are cut to the natural ones with fillings over about 10⁻⁴, and MP2 adds the rest. The valence is correlated, with the outer core of groups 1 to 12 and the filled d shell of groups 13 and 14. It isn't extrapolated to a complete basis.", "shared_terms": "Every method's value includes the same spin–orbit shift, from two-component X2C with Boettger's screening, in a split-valence basis, with 30% exact and 70% non-collinear Slater exchange, whose spin part is scaled where a transition metal's spin would otherwise change. In tests that scaling itself lowered a state by up to 0.14 eV (2% of an ionisation energy), and which states had it isn't recorded. The shift can also miss much of a degenerate level's lowering, which matters most in small radicals of heavy metals. Adiabatic values and thresholds are for 0 K, with the same unscaled zero-point energies. Vertical ones have none. An affinity is positive where the anion lies below the neutral.", "neutrals_whose_search_was_refined_in_PBE0-D3(BJ)_in_dft": ["CH3"]}, "checks_against_measurements": ["On 24 measured vertical ionisation energies of transition metals' compounds (d⁰ and d¹⁰ halides and oxides, metallocenes and two carbonyls), ωB97M-V is off by a mean of 0.22 eV (2.3%), which passes the limit of 5% that was set beforehand, as do its trends. It had no case like this one, so this counts as unchecked.", "On 23 measured adiabatic ionisation energies of transition metals' compounds (small oxides, carbonyls, Cp compounds and three monofluorides), ωB97M-V is off by a mean of 0.22 eV (2.9%), which passes the limit of 5% that was set beforehand, as do its trends. It had no case like this one, so this counts as unchecked.", "On 36 measured adiabatic electron affinities of transition metals' compounds (mostly oxides and carbonyls, with only two halides), ωB97M-V is off by a mean of 0.20 eV (9.8%), which passes the limit of 12% that was set beforehand, as do its trends. It had no case like this one, so this counts as unchecked.", "On 14 measured vertical detachment energies (two thirds of them of metal halides' closed-shell anions), ωB97M-V is off by a mean of 0.13 eV (2.7%), but that is too few to judge. It gave no value for 1 more. Its mean signed error is -2.0%, and its largest is 0.22 eV. Its differences between related molecules are 17% off, and 5 of the 5 that are clearly not zero have the right sign. The other methods' mean errors are PBE0-D3(BJ) 11.1% on 14, r²SCAN-D4 15.0% on 14, B2GP-PLYP-D3(BJ) 5.4% on 14, CCSD(T) 1.2% on 14.", "On 16 measured thresholds of dissociative ionisation (of halomethanes, three hydrides and three carbonyls), ωB97M-V is off by a mean of 0.25 eV (2.1%), which passes the limit of 3% that was set beforehand, as do its trends. It had no case like this one, so this counts as unchecked.", "Vertical affinities and the other thresholds have no check of their own."], "check_of_the_search": "120 of these molecules, of up to 25 atoms, were drawn at random and calculated again from other starts, with twice the search. Of 63 main-group ones, 59 kept their ionisation energies and adiabatic affinity within 0.05 eV (about 0.5% of an ionisation energy), and in 1 a value changed by over 0.2 eV or only one search found the ion. Of 57 with a transition metal, 54 kept their ionisation energies and adiabatic affinity within 0.05 eV (about 0.5% of an ionisation energy), and in none a value changed by over 0.2 eV or only one search found the ion.", "check_in_a_second_code": "Psi4 1.11 repeated ωB97M-V's single points for 56 small molecules drawn at random, from its own first guess and with no search for the electronic state. Of 99 adiabatic ionisation energies and affinities, 88 agree within 0.02 eV (about 0.2% of an ionisation energy, or 1% of an affinity), and 9 differ by over 0.1 eV. In 8 of those Psi4's total energies are the higher, as they would be if it stopped in a higher state. The median difference is 0.3 meV. ", "doubts": ["One determinant may give only part of the spin–orbit lowering of the free Ru, so thresholds that produce it may be too high.", "One determinant may give only part of the spin–orbit lowering of the free Ru⁺, so thresholds that produce it may be too high.", "One determinant may give only part of the spin–orbit lowering of the free Ru⁻, so thresholds that produce it may be too high.", "Some of these results are doubtful; see the notes after them."], "ionisation": {"vertical_ionisation_energy": {"eV": {"ωB97M-V": 7.53, "PBE0-D3(BJ)": 7.5, "r²SCAN-D4": 7.51, "B2GP-PLYP-D3(BJ)": 7.48, "CCSD(T)": 7.46}, "agreement": "They agree on its sign, and span 0.07 eV (1% of ωB97M-V's).", "of_which_eV": {"spin–orbit": 0.0}}, "adiabatic_ionisation_energy": {"eV": {"ωB97M-V": 7.51, "PBE0-D3(BJ)": 7.46, "r²SCAN-D4": 7.46, "B2GP-PLYP-D3(BJ)": 7.44, "CCSD(T)": 7.42}, "agreement": "They agree on its sign, and span 0.09 eV (1% of ωB97M-V's).", "of_which_eV": {"zero-point": 0.0, "spin–orbit": 0.0}}, "the_ion's_relaxation_from_the_neutral's_structure_in_ωB97M-V_eV": -0.03, "the_orbital_that_is_emptied_in_ωB97M-V": {"percent_on": {"Ru 4d": 97}, "rms_radius_Å": 1.1, "without_that_electron_it_is_a": "quintet"}}, "attachment": {"vertical_electron_affinity": {"eV": {"ωB97M-V": 0.68, "PBE0-D3(BJ)": 0.63, "r²SCAN-D4": 0.76, "B2GP-PLYP-D3(BJ)": 0.57, "CCSD(T)": 0.81}, "agreement": "They agree on its sign, and span 0.24 eV (35% of ωB97M-V's).", "of_which_eV": {"spin–orbit": 0.0}}, "adiabatic_electron_affinity": {"eV": {"ωB97M-V": 0.7, "PBE0-D3(BJ)": 0.64, "r²SCAN-D4": 0.78, "B2GP-PLYP-D3(BJ)": 0.59, "CCSD(T)": 0.83}, "agreement": "They agree on its sign, and span 0.24 eV (34% of ωB97M-V's).", "of_which_eV": {"zero-point": 0.02, "spin–orbit": 0.0}}, "anion's_vertical_detachment_energy": {"eV": {"ωB97M-V": 0.68, "PBE0-D3(BJ)": 0.63, "r²SCAN-D4": 0.76, "B2GP-PLYP-D3(BJ)": 0.57, "CCSD(T)": 0.82}, "agreement": "They agree on its sign, and span 0.25 eV (37% of ωB97M-V's).", "of_which_eV": {"spin–orbit": 0.0}}, "the_ion's_relaxation_from_the_neutral's_structure_in_ωB97M-V_eV": 0.0, "the_extra_electron's_orbital_in_the_relaxed_anion_in_ωB97M-V": {"percent_on": {"Ru 5s": 80, "Ru 4d": 14, "beyond the free atoms' filled and partly filled shells": 5}, "rms_radius_Å": 2.5, "without_that_electron_it_is_a": "quartet"}}, "breaking": {"a_threshold_is": "The least energy that an electron has to bring, for two parts at rest in their lowest forms. An ion can appear later than that, since no barrier or rate of breaking is calculated, and attachment happens only at the molecule's resonances, which aren't calculated either. A negative threshold means that the step gives out energy. To break a bond into neutrals or an ion pair, an electron usually has to excite the molecule first, which can take several eV more than the energy given. Only the breaks that are listed were calculated, and another, such as one within a ligand or the loss of H2 or HX, may need less.", "breaks": [{"parts": [{"species": "Ru", "name": "ruthenium atom", "spins": {"Ru": "quintet", "Ru⁺": "quartet", "Ru⁻": "quartet"}, "in_ωB97M-V_eV": {"adiabatic ionisation energy": 6.88, "adiabatic electron affinity": 0.95}}, {"species": "CH3", "name": "methyl radical", "spins": {"CH3": "doublet", "CH3⁺": "singlet", "CH3⁻": "singlet"}, "in_ωB97M-V_eV": {"adiabatic ionisation energy": 9.74, "adiabatic electron affinity": 0.05}}], "thresholds": [{"bond dissociation energy at 0 K": "RuMe → Ru + CH3", "eV": {"ωB97M-V": 2.35, "PBE0-D3(BJ)": 2.23, "r²SCAN-D4": 2.23, "B2GP-PLYP-D3(BJ)": 2.22, "CCSD(T)": 2.23}, "agreement": "They agree on its sign, and span 0.13 eV (6% of ωB97M-V's).", "of_which_eV": {"zero-point": -0.11, "spin–orbit": 0.0}}, {"dissociative ionisation": "e⁻ + RuMe → Ru⁺ + CH3 + 2 e⁻", "eV": {"ωB97M-V": 9.23, "PBE0-D3(BJ)": 9.54, "r²SCAN-D4": 9.74, "B2GP-PLYP-D3(BJ)": 9.37, "CCSD(T)": 9.44}, "agreement": "They agree on its sign, and span 0.51 eV (6% of ωB97M-V's).", "of_which_eV": {"zero-point": -0.11, "spin–orbit": -0.15}, "dissociation_energy_of_RuMe⁺_into_these_in_ωB97M-V_eV": 1.72}, {"dissociative ionisation": "e⁻ + RuMe → Ru + CH3⁺ + 2 e⁻", "eV": {"ωB97M-V": 12.08, "PBE0-D3(BJ)": 12.22, "r²SCAN-D4": 12.38, "B2GP-PLYP-D3(BJ)": 11.99, "CCSD(T)": 12.04}, "agreement": "They agree on its sign, and span 0.39 eV (3% of ωB97M-V's).", "of_which_eV": {"zero-point": -0.07, "spin–orbit": 0.0}, "dissociation_energy_of_RuMe⁺_into_these_in_ωB97M-V_eV": 4.58}, {"dissociative attachment": "e⁻ + RuMe → Ru⁻ + CH3", "eV": {"ωB97M-V": 1.4, "PBE0-D3(BJ)": 1.45, "r²SCAN-D4": 1.39, "B2GP-PLYP-D3(BJ)": 1.36, "CCSD(T)": 1.2}, "agreement": "They agree on its sign, and span 0.25 eV (18% of ωB97M-V's).", "of_which_eV": {"zero-point": -0.11, "spin–orbit": -0.01}, "dissociation_energy_of_RuMe⁻_into_these_in_ωB97M-V_eV": 2.09}, {"dissociative attachment": "e⁻ + RuMe → Ru + CH3⁻", "eV": {"ωB97M-V": 2.29, "PBE0-D3(BJ)": 2.3, "r²SCAN-D4": 2.36, "B2GP-PLYP-D3(BJ)": 2.27, "CCSD(T)": 2.18}, "agreement": "They agree on its sign, and span 0.18 eV (8% of ωB97M-V's).", "of_which_eV": {"zero-point": -0.14, "spin–orbit": 0.0}, "dissociation_energy_of_RuMe⁻_into_these_in_ωB97M-V_eV": 2.99}, {"ion pair": "e⁻ + RuMe → Ru⁺ + CH3⁻ + e⁻", "eV": {"ωB97M-V": 9.17, "PBE0-D3(BJ)": 9.61, "r²SCAN-D4": 9.87, "B2GP-PLYP-D3(BJ)": 9.42, "CCSD(T)": 9.39}, "agreement": "They agree on its sign, and span 0.70 eV (8% of ωB97M-V's).", "of_which_eV": {"zero-point": -0.14, "spin–orbit": -0.15}}]}], "notes": ["In ωB97M-V the lowest dissociative ionisation here is e⁻ + RuMe → Ru⁺ + CH3 + 2 e⁻, at 9.23 eV. It's the lowest in the other methods too.", "In ωB97M-V the lowest dissociative attachment here is e⁻ + RuMe → Ru⁻ + CH3, at 1.40 eV. It's the lowest in the other methods too."]}, "structures": [{"species": "RuMe", "spin": "quartet", "⟨S²⟩_in_ωB97M-V": 3.76, "spins_relaxed": ["doublet", "quartet", "sextet"], "starts_relaxed": {"by the learned potential": 54, "by DFT": 15}, "in_ωB97X-D3(BJ)": {"parts": [{"part": "Ru", "count": 1, "Hirshfeld_charge_e": 0.23, "Hirshfeld_spin": 2.93}, {"part": "Me", "count": 1, "distances_Å": {"Ru–C": 2.034}, "Hirshfeld_charge_e": -0.23, "Hirshfeld_spin": 0.07}], "zero_point_energy_eV": 0.926, "harmonic_wavenumbers_cm⁻¹": "521 560 561 1212 1448 1448 3009 3086 3086", "atoms_Å": "Ru 0.000 0.000 0.000; C 0.435 1.803 -0.837; H 0.449 1.723 -1.931; H 1.419 2.152 -0.500; H -0.317 2.549 -0.551"}}, {"species": "RuMe⁺", "spin": "quintet", "⟨S²⟩_in_ωB97M-V": 6.0, "spins_relaxed": ["singlet", "triplet", "quintet"], "electronic_energies_of_other_low_spins_over_this_one_eV": {"triplet": {"ωB97M-V": -0.01, "PBE0-D3(BJ)": 0.27, "r²SCAN-D4": 0.37, "B2GP-PLYP-D3(BJ)": 0.33}, "singlet": {"ωB97M-V": 0.44, "PBE0-D3(BJ)": 0.75, "r²SCAN-D4": 0.79, "B2GP-PLYP-D3(BJ)": 0.77, "note": "This is a mixture of spins (⟨S²⟩ is 1.02 in ωB97M-V), so the pure singlet's gap may differ much."}}, "starts_relaxed": {"by the learned potential": 28, "by DFT": 8}, "in_ωB97X-D3(BJ)": {"parts": [{"part": "Ru", "count": 1, "Hirshfeld_charge_e": 0.91, "Hirshfeld_spin": 3.66}, {"part": "Me", "count": 1, "distances_Å": {"Ru–C": 2.021}, "Hirshfeld_charge_e": 0.09, "Hirshfeld_spin": 0.34}], "zero_point_energy_eV": 0.928, "harmonic_wavenumbers_cm⁻¹": "529 563 591 1172 1378 1393 3034 3152 3152", "atoms_Å": "Ru 0.000 0.000 0.000; C 0.407 1.809 -0.806; H 0.420 1.668 -1.892; H 1.383 2.121 -0.422; H -0.392 2.487 -0.491"}}, {"species": "RuMe⁻", "spin": "triplet", "⟨S²⟩_in_ωB97M-V": 2.24, "spins_relaxed": ["singlet", "triplet", "quintet"], "electronic_energies_of_other_low_spins_over_this_one_eV": {"quintet": {"ωB97M-V": 0.34, "PBE0-D3(BJ)": 0.33, "r²SCAN-D4": 0.39, "B2GP-PLYP-D3(BJ)": 0.19}, "singlet": {"ωB97M-V": 0.51, "PBE0-D3(BJ)": 0.54, "r²SCAN-D4": 0.56, "B2GP-PLYP-D3(BJ)": 0.39, "note": "This is a mixture of spins (⟨S²⟩ is 1.00 in ωB97M-V), so the pure singlet's gap may differ much. It's probably about twice as large."}}, "starts_relaxed": {"by the learned potential": 30, "by DFT": 9}, "in_ωB97X-D3(BJ)": {"parts": [{"part": "Ru", "count": 1, "Hirshfeld_charge_e": -0.58, "Hirshfeld_spin": 1.98}, {"part": "Me", "count": 1, "distances_Å": {"Ru–C": 2.032}, "Hirshfeld_charge_e": -0.42, "Hirshfeld_spin": 0.02}], "zero_point_energy_eV": 0.906, "harmonic_wavenumbers_cm⁻¹": "493 555 556 1160 1434 1434 2949 3014 3014", "atoms_Å": "Ru 0.000 0.000 0.000; C 0.920 0.325 -1.783; H 0.303 -0.046 -2.618; H 1.893 -0.192 -1.823; H 1.099 1.401 -1.943"}}], "notes_on_the_results": {"doubts": ["The triplet of RuMe⁺ lies too close to its quintet to be sure of its spin.", "In ωB97M-V, RuMe⁻ is a mixture of spins (⟨S²⟩ is 2.24, against 2.00 for a pure triplet), and no energy is corrected for that.", "In ωB97M-V, RuMe⁻ at the neutral's structure is a mixture of spins (⟨S²⟩ is 2.24, against 2.00 for a pure triplet), and no energy is corrected for that."]}, "run_times": ["search over shapes, conformers and spins, with the learned potential OrbMol-v2 (5 atoms): 15 s on 4 vCPUs (AMD EPYC).", "ωB97X-D3(BJ) relaxations of a neutral species, with its vibrations, and its single points in four functionals and with spin–orbit coupling, and its ions at that structure, its Hartree–Fock orbitals and its dipole in small fields, in PySCF, 3 runs (1 to 5 atoms): 35 to 458 s each on 4 vCPUs (AMD EPYC).", "CCSD(T) in a quadruple-zeta basis, in PySCF, 3 runs (5 atoms): 108 to 283 s each on 8 vCPUs (AMD EPYC).", "search over the ions' shapes, conformers and spins, with the learned potential OrbMol-v2, 2 runs (4 to 5 atoms): 18 to 24 s each on 4 vCPUs (AMD EPYC).", "ωB97X-D3(BJ) relaxations of a cation, with its vibrations, and its single points in four functionals and with spin–orbit coupling, in PySCF, 3 runs (1 to 5 atoms): 17 to 260 s each on 4 vCPUs (AMD EPYC).", "ωB97X-D3(BJ) relaxations of an anion, with its vibrations, and its single points in four functionals and with spin–orbit coupling, in PySCF, 3 runs (1 to 5 atoms): 29 to 591 s each on 4 vCPUs (AMD EPYC).", "CCSD(T) in a quadruple-zeta basis, in PySCF, 6 runs (1 to 4 atoms): 9 to 47 s each on 4 vCPUs (AMD EPYC)."]}